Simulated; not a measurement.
{"material": "amorphous GeS", "nominal_atomic_percent": {"Ge": 50.0, "S": 50.0}, "how_its_cells_were_made": "A learned potential (a NEP) cooled 6 melts of about 100 atoms (starting temperature 1200 K) at 0.7 K/ps, under 0.3 GPa, and another, PET-MAD, annealed them. VASP, in r²SCAN+rVV10 without spin, then relaxed each glass's atoms and volume at 0 K. The melts were cooled under a load, which was chosen to bring six trial glasses near their measured densities. So fast a quench leaves more disorder than a real glass has, and the composition may really crystallise or unmix.", "cells": 6, "density": {"method": "The volume that VASP's r²SCAN+rVV10 gave after the learned potential's quench.", "known_error": "It was about 4% under the measured density in 32 chalcogenide glasses and films.", "g_per_cm3": 3.68}, "thermal_conductivity": {"method": "Calculated by the harmonic theory of Allen and Feldman, in r²SCAN+rVV10 without spin, by our plane-wave PAW DFT code. That relaxed each cell's atoms again at its volume, to 0.003 eV/Å, and found its force constants by perturbation theory, at 300 eV and Γ. They were interpolated to 4×4×4 wavevectors, with the long-ranged forces of the Born charges. Those forces are left out in cells 3, 4, 5 and 6, and the levels there are smeared by 0.05 eV. A mode's diffusivity sums its couplings to the others by the heat flux, and we gave that sum's delta function a Gaussian's standard deviation of 0.55 to 0.57 meV, which is four spacings of the lower half of the modes. The modes have Bose–Einstein statistics, and the structure is frozen at every temperature. Anharmonicity, the long free paths of sound waves, any electrons' heat and a film's interfaces are left out.", "known_error": "It usually reads low, and it failed its check on changes. For about 35 chalcogenide glasses and films at room temperature, it gave a median of about 0.75 of the measured value, and 0.6 to 1.15 for eight in ten. Most bulk selenides read about 0.7, as did Ge₂Sb₂Te₅, the best-measured film, while one laboratory's films and two Te-rich glasses mostly read high. It followed the changes among bulk Ge–Ga–Se glasses, but among like tellurides it did worse than assuming none. Other temperatures are unchecked, and many such glasses soften or crystallise below 600 K.", "numerical_tests": "In tests on about ten chalcogenide cells, another k-point moved the value at 300 K by up to 4%, and the recommended 500 eV by about 1% at most. Leaving out the Born charges' forces lowered it by 2 to 6%. VASP's force constants, with our own sum, gave 7% more in one cell. Twice the atoms moved GeSe₂'s by −1 ± 3%.", "at_300_k_w_per_m_k": 0.256, "its_standard_error_over_the_cells": 0.007, "by_cell_at_300_k_w_per_m_k": {"1": 0.258, "2": 0.261, "3": 0.257, "4": 0.221, "5": 0.27, "6": 0.271}, "thermal_diffusivity_at_300_k_mm2_per_s": 0.16, "by_temperature_w_per_m_k": {"100 K": 0.21, "150 K": 0.234, "200 K": 0.246, "250 K": 0.253, "300 K": 0.256, "400 K": 0.26, "500 K": 0.262, "600 K": 0.263}, "notes_on_the_results": {"cautions": ["Cell 4: Its response to a field was very uneven, or off by over 10% by the program's estimate, so it was run again without the field."]}}, "minimum_thermal_conductivity": {"method": "Cahill and Pohl's formula, for comparison, with the speeds of sound from Voigt's averages of VASP's r²SCAN+rVV10 elastic constants. For those a learned potential proposed how the ions follow a strain.", "known_error": "It reads high. For about 35 chalcogenides, the value at 300 K was a median 1.3 times the measured one, and 1.1 to 2.1 for eight in ten. Such cells' Young's moduli average about 14% under the measured ones, so the speeds are probably a little low.", "longitudinal_and_transverse_speeds_km_per_s": [3.47, 1.95], "at_300_k_w_per_m_k": 0.48, "at_high_temperature_w_per_m_k": 0.5}, "thermodynamics": {"method": "Our harmonic sums over the same r²SCAN+rVV10 modes of our DFT code, at constant volume.", "known_error": "They weren't checked against measurements. They leave out anharmonicity, expansion, the glass transition and the configurational entropy.", "heat_capacity_j_per_g_k": {"100 K": 0.272, "150 K": 0.351, "200 K": 0.395, "250 K": 0.42, "300 K": 0.435, "400 K": 0.452, "500 K": 0.461, "600 K": 0.465}, "vibrational_entropy_at_300_k_j_per_k_and_mole_of_atoms": 33.1, "zero_point_energy_mev_per_atom": 36.0}, "vibrations": {"method": "Our sums over the same harmonic r²SCAN+rVV10 modes and Allen–Feldman diffusivities of our DFT code, with the cells pooled. A participation ratio is 1 where all atoms share a mode's energy equally.", "known_error": "They weren't checked against measurements. In four cells of various glasses, VASP's wavenumbers agreed within about 5 cm⁻¹ (root mean square). So small a cell describes the lowest band poorly, and overstates a localised mode's participation ratio.", "columns": ["per cent of the modes", "their mean diffusivity in mm²/s", "per cent of the conductivity at 300 K", "their mean participation ratio at Γ", "per cent of the infrared intensity at Γ, by the Born charges of cells 1 and 2"], "by_wavenumber_per_cm": {"0 to 50": [6.8, 0.506, 23.5, 0.4, 1.5], "50 to 100": [19.6, 0.275, 36.4, 0.44, 5.3], "100 to 150": [18.1, 0.165, 19.9, 0.41, 9.8], "150 to 200": [11.6, 0.105, 7.8, 0.3, 8.0], "200 to 250": [9.4, 0.058, 3.4, 0.18, 14.9], "250 to 300": [11.5, 0.054, 3.7, 0.16, 18.8], "300 to 350": [11.5, 0.053, 3.4, 0.15, 25.0], "350 to 400": [9.4, 0.035, 1.8, 0.11, 13.2], "400 to 450": [2.1, 0.012, 0.1, 0.06, 3.5]}}, "run_times": ["melt and quench on a learned NEP in LAMMPS, and an anneal on PET-MAD-S 1.6, 6 runs (100 atoms): 916 to 1,375 s each on 4 vCPUs (Intel Xeon).", "r²SCAN+rVV10 relaxation, perturbation theory with a field and Allen–Feldman sums in our DFT code, 3 runs (100 atoms): 592 to 637 s each on 16 vCPUs (AMD EPYC).", "r²SCAN+rVV10 relaxation, perturbation theory and Allen–Feldman sums in our DFT code, 4 runs (100 atoms): 523 to 563 s each on 16 vCPUs (AMD EPYC)."]}